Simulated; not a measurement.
{"formula": "TaCrAlC", "space_group": "P6_3mc", "property": "magnetic ground state among collinear orders", "method": {"name": "r²SCAN", "program": "dft", "known_error": "On metals of V to Ni other than oxides and halides in our tests, it told rightly whether a magnet has a net moment or is an antiferromagnet in 82 of 96, made strong magnets' net moments 14% too large on average, and gave moments to 13 of 22 that have no magnetic order. Its competing phases and elements may have used any of our builds. Put on one zero, their energies agreed within 0.13 meV per atom in nine of ten, but about one magnetic run in fifty ended in another state."}, "notes": ["The moments are spins alone, and a site's is that within a sphere whose radius is about 0.4 of its atom's shortest bond.", "The values with spin–orbit coupling rest on a further run, with no atom moved and the spins started along c. All the others leave it out.", "r²SCAN puts the magnetic metals Cr, Fe and Co too low in energy beside many of their compounds, so one that has been made can seem unstable, most of all where that element is among its competing phases.", "Plain r²SCAN's moments in the antiferromagnetic metals that we tested were about right where the measured ones are large, but 1 to 2 μB too high where those are about 2 μB or less. Plain r²SCAN also gives moments, small or large, to many metals that have no magnetic order."], "caution": "Some of these results are doubtful; see the notes after them.", "structure": {"cell": {"a": 3.005, "c": 13.459}, "sites": [["Ta", "2b", "1/3", "2/3", 0], ["Cr", "2b", "1/3", "2/3", 0.3274], ["Al", "2b", "1/3", "2/3", 0.6683], ["C", "2a", 0, 0, 0.4017]], "relaxed_in": "r²SCAN", "starting_structure": "a calculated one from the Open Quantum Materials Database"}, "values": {"magnetic_order": "antiferromagnetic", "kind_of_order_is_decided_in_this_method": true, "net_moment_μB_per_formula_unit": 0.0, "site_moments_μB": {"Ta": [0.06, -0.06, 0.0], "Cr": [1.8, -1.8, 1.74, -1.74], "C": [0.12, -0.12, 0.04, -0.04]}, "with_spin_orbit": {"sizes_of_spin_moments_μB": {"Cr": 1.77}}, "without_it_on_the_same_k_points": {"sizes_of_spin_moments_μB": {"Cr": 1.77}}, "list_of_orders": [{"order": "parallel spins", "energy_meV_per_magnetic_atom": 0}, {"order": "spins opposed in none of the Cr–Cr pairs at 3.02 Å, none at 5.23 Å and half at 6.96 Å", "energy_meV_per_magnetic_atom": 1.6}, {"order": "the ground state's order (spins opposed in 1/3 of the Cr–Cr pairs at 3.02 Å, 2/3 at 5.23 Å and 1/6 at 6.96 Å)", "energy_meV_per_magnetic_atom": 2.7}, {"order": "spins opposed in none of the Cr–Cr pairs at 3.02 Å, none at 5.23 Å and all at 6.96 Å", "energy_meV_per_magnetic_atom": 13.7}]}, "ground_state": {"method": "r²SCAN", "program": "dft", "energy_above_hull_meV_per_atom": 150}, "notes_on_the_results": {"notes": ["By their coarse meshes of k-points, the list's energies can be several meV off.", "Spins are opposed in 1/3 of the Cr–Cr pairs at 3.00 Å.", "This is the lowest state found from 14 collinear starts. The list's distances and energies, per Cr, are from rougher runs with fewer k-points, on the structure relaxed from parallel spins. With the two compared states relaxed and with the full k-points, this state lies 10.3 meV per Cr below parallel spins. The list leaves out further states, from +32 up.", "By our own fit to the orders' energies, the couplings compete. So a non-collinear order, which this search leaves out, may be lower.", "In its magnetic order, a distortion shifts atoms by up to 0.03 Å, which is averaged out in the structure that is given."]}}